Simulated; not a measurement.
{"formula": "FeCoGa", "space_group": "I4mm", "property": "magnetic moments under pressure", "method": {"name": "r²SCAN, from cells of slightly less and more volume with the shape and atoms relaxed, at 0 K", "program": "dft", "known_error": "In our tests of r²SCAN on three strongly magnetic metals, the net moment's fall with pressure was within 12% of the measured one in two of them, but three times too small in YFe₂, and in 29 crystals whose d ln m/d ln V was 1 or more, another meta-GGA found no magnetic order in half, and typically differed by a factor of two in the rest."}, "notes": ["The remaining notes are on the crystal's structure and ground state.", "r²SCAN puts the magnetic metals Cr, Fe and Co too low in energy beside many of their compounds, so one that has been made can seem unstable, most of all where that element is among its competing phases.", "r²SCAN can give a metal moments that are too large, or that the real one lacks, and can choose the wrong order."], "structure": {"cell": {"a": 2.898, "c": 8.673}, "sites": [["Fe", "2a", 0, 0, 0], ["Co", "2a", 0, 0, 0.3504], ["Ga", "2a", 0, 0, 0.6798]], "relaxed_in": "r²SCAN", "starting_structure": "a calculated one from the Alexandria database"}, "values": {"log_moment_slope_with_log_volume": 0.64, "hydrostatic_bulk_modulus_GPa": 156}, "ground_state": {"method": "r²SCAN", "program": "dft", "energy_above_hull_meV_per_atom": 93, "magnetic_order": "antiferromagnetic"}, "notes_on_the_results": {"notes": ["With 2% less and more volume (steps of 0.02 in ln V), and the shape and atoms relaxed, in the same magnetic order, the pressure changes by +3.26 and −2.97 GPa, which is a bulk modulus of 156 GPa. Each 1% of volume changes a by 0.37% and c by 0.27%.", "The integral of the spin density's size, which is 1.64 μB per atom, changes by −1.30% when squeezed and by +1.25% when stretched, so d ln m/d ln V is 0.64."]}, "run_times": {"this_property": ["r²SCAN relaxation in a fixed cell, 7 runs (6 atoms, 1,152 k-points, spin-polarised): from 9 s (1 step) to 16 s (3 steps) on 16 vCPUs (AMD EPYC), summing to 84 s."]}}